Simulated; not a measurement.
{"formula": "Cs3KAu2Sb2", "space_group": "Pm", "property": "effective masses", "method": {"name": "r²SCAN+rVV10 without spin–orbit coupling or phonons, as the bare bands' conductivity masses, averaged over each edge's carriers at 300 K", "program": "The DFT code and BoltzTraP2 26.3.1", "known_error": "In our tests against HSE06 with spin–orbit coupling, r²SCAN's mean masses were 8% off for the electrons of 12 semiconductors and 13% off for the holes of nine, which were mostly too light."}, "notes": ["A carrier's mass is the harmonic mean over directions.", "The distance to the next band is the least at one k-point, among the states within 0.1 eV of the edge.", "Spin–orbit coupling on its heavy atoms can change the masses markedly.", "Coordinates of k are in the reciprocal axes of the conventional cell.", "The remaining notes are on the crystal's structure and ground state.", "Without spin–orbit coupling, a narrow gap in r²SCAN+rVV10 of a compound of Sb, Te, Hg or Tl can be too wide as well as too narrow."], "caution": "The crystal's structure or ground state is in some doubt; see the notes after the results.", "values": {"electron_mass_mₑ": 0.54, "electron_masses_by_direction_mₑ": {"along b": 0.39, "at 2° from a": 0.57, "at 2° from the normal to the ab plane": 0.8}, "electron_density_of_states_mass_mₑ": 0.54, "effective_density_of_conduction_states_at_300_K_per_cm3": 1e+19, "conduction_bottom_at": "zone-boundary point k = (0, 0, 0.5)", "distance_to_the_next_conduction_band_eV": 0.43, "hole_mass_mₑ": 1.9, "hole_masses_by_direction_mₑ": {"at 10° from a": 1.2, "along b": 2.0, "at 10° from the normal to the ab plane": 4.2}, "hole_density_of_states_mass_mₑ": 1.9, "effective_density_of_valence_states_at_300_K_per_cm3": 6.7e+19, "valence_top_at": "Γ", "distance_to_the_next_valence_band_eV": 0.64}, "structure": {"cell": {"a": 6.503, "b": 6.98, "c": 7.334, "beta": 110.34}, "sites": [["Cs", "1a", 0, 0, 0], ["Cs", "1a", 0.3583, 0, 0.6839], ["Cs", "1b", 0.0605, 0.5, 0.2926], ["K", "1b", 0.7158, 0.5, 0.6075], ["Au", "2c", 0.5257, 0.2517, 0.1564], ["Sb", "1a", 0.7572, 0, 0.4168], ["Sb", "1b", 0.3199, 0.5, 0.8789]], "relaxed_in": "r²SCAN+rVV10", "starting_structure": "a calculated one from the Open Quantum Materials Database"}, "ground_state": {"method": "r²SCAN+rVV10", "program": "dft", "energy_above_hull_meV_per_atom": 10, "magnetic_order": "none"}, "notes_on_the_results": {"notes": ["The remaining notes are on the crystal's structure and ground state.", "The crystal's relaxation moved far from the starting structure."]}, "run_times": {"this_property": ["r²SCAN+rVV10 single point with band energies, 5 runs (8 atoms, 36 k-points): from 14 s (bands at 56 k-points) to 38 s (bands at 320 k-points) on 16 vCPUs (Intel Xeon), summing to 2.4 min.", "r²SCAN+rVV10 single point with band energies (8 atoms, 36 k-points, bands at 33 k-points): 28 s on 4 vCPUs (Intel Xeon).", "BoltzTraP2, band interpolation and Boltzmann transport (8 atoms, 5 bands, 586 irreducible k-points): 20 s on 4 vCPUs (AMD EPYC).", "Together these used 41 vCPU-minutes."]}}